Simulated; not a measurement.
{"formula": "BaSr2CaS4", "space_group": "P2/m", "property": "Bader charges", "method": {"name": "r²SCAN+rVV10, with Bader's analysis of the density", "program": "our DFT code", "known_error": "In our tests on over 100 crystals, our DFT code's and VASP's mean charges of an element differed by 0.01 e in the median, and by about 0.3 e at most, in perchlorates, where our DFT code's match a calculation with all the electrons."}, "notes": ["A Bader charge is not an oxidation state: in a salt it's usually smaller, and in an alloy it also counts how the atoms share the space.", "Our own script averages the atoms' charges, and gives any maximum of the density on a bond between two like atoms of a non-metal or metalloid to those atoms.", "The remaining notes are on the crystal's structure and ground state.", "The gap in r²SCAN+rVV10 is typically 20 to 30% too narrow, by our tests."], "structure": {"cell": {"a": 7.394, "b": 4.269, "c": 7.409, "beta": 109.41}, "sites": [["Ba", "1a", 0, 0, 0], ["Sr", "1e", 0.5, 0.5, 0], ["Sr", "1g", 0.5, 0, 0.5], ["Ca", "1f", 0, 0.5, 0.5], ["S", "2m", 0.2464, 0, 0.737], ["S", "2n", 0.2554, 0.5, 0.2647]], "relaxed_in": "r²SCAN+rVV10", "starting_structure": "a calculated one from the Alexandria database"}, "values": {"mean_charges_e": {"Ba": 1.43, "Sr": 1.52, "Ca": 1.55, "S": -1.51}, "mean_basin_volumes_Å3": {"Ba": 25.6, "Sr": 19.0, "Ca": 14.6, "S": 35.6}}, "ground_state": {"method": "r²SCAN+rVV10", "program": "our DFT code", "energy_above_hull_meV_per_atom": 47, "magnetic_order": "none"}, "run_times": {"this_property": ["Our DFT code, r²SCAN+rVV10 single point with Bader charges (8 atoms, 168 k-points): 20 s on 4 vCPUs (AMD EPYC)."]}}